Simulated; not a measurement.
{"material": "amorphous Si₃₆As₂₄Te₄₀", "family": "selector and phase-change alloys", "design": {"base": "Te", "second": "As", "second_percent": 24, "third": "Si", "third_percent": 36, "fourth": null, "fourth_percent": 0}, "nominal_atomic_percent": {"As": 24.0, "Si": 36.0, "Te": 40.0}, "method": "One cell of this glass, which learned potentials quenched from the melt and DFT then relaxed. One cell's values scatter about the glass's. The melts were cooled under a load, which was chosen to bring six trial glasses near their measured densities. So fast a quench leaves more disorder than a real glass has, and the composition may really crystallise or unmix. VASP then calculated the cells in r²SCAN+rVV10 at one k-point, without spin. A cell counts as relaxed if no force is over 0.15 eV/Å. A learned potential proposes how the ions follow a strain or a field, and directions in which it slides are pinned. That can leave one cell's modulus a fifth too high. The moduli are Voigt's averages, an upper bound. Neighbours are counted within 0.4 Å of the sum of their covalent radii but not across four-membered rings, and their means are over the atoms. The mean bond length averages each kind of bond's median. The formation energy is from the elements' crystals and molecules, whose runs had their own cutoff and k-meshes, with no correction. The electrons' responses are plain r²SCAN's. The spectrum is of independent electrons on a finer mesh, with the empty bands raised by HSE06's shift. Tauc's line is fitted where α is 100,000 to 400,000 per cm. The index is at 1550 nm, from that spectrum alone. The index leaves out the defects' absorption, below the Tauc gap or under 0.25 eV in r²SCAN. A nearly gapless cell's index can be a fifth from the others'.", "check_against_measurements": {"summary": "Against measurements on chalcogenide films and glasses, this method's mean error, and its root-mean-square error in a change, were: density 3% low and 4% (32 cases, and 1 with no value); Young's modulus 14% low and 20% (32 cases); index 7% high and 11% (18 cases); dielectric constant κ 4% high and 24% (8 cases, and 2 with no value); Tauc gap 22% low and 29% (27 cases). Over amorphous materials of all sorts, they were 1% high and 2% for 50 bond lengths, and 1% high and 13% for 53 coordination numbers. Between like materials the Tauc gap did no better than predicting no change. There were too few cases to judge dielectric constant κ. No formation energy or thermal conductivity was compared.", "properties": {"density": {"bar": "met", "least_change_taken_as_resolved": "10%"}, "Young's modulus": {"bar": "missed, with an error in a change of 20%, against a bar of 13% and 44% for predicting no change", "least_change_taken_as_resolved": "22%"}, "refractive index": {"bar": "missed, with an error in a change of 11%, against a bar of 3.5% and 22% for predicting no change", "least_change_taken_as_resolved": "13%"}, "mean bond length": {"bar": "missed, with an error in a change of 2.7% among films, against a bar of 2% and 22% for predicting no change", "least_change_taken_as_resolved": "4%"}, "mean coordination number": {"bar": "missed, with an error in a change of 13% (15% among films), against a bar of 10% and 69% for predicting no change", "least_change_taken_as_resolved": "17%"}}, "failed": {"Tauc gap, between like materials": "an error in a change of 29%, against a bar of 9% and 24% for predicting no change"}}, "atoms_in_the_cell": {"As": 24, "Si": 36, "Te": 40}, "density_g_per_cm3": 4.255, "youngs_modulus_gpa": 25.461, "mean_coordination": 2.96, "mean_bond_length_angstrom": 2.485, "formation_energy_ev_per_atom": 0.049, "static_dielectric_constant": 12.975, "refractive_index": 3.28, "tauc_gap_ev": 0.982, "bulk_modulus_gpa": 19.705, "shear_modulus_gpa": 9.91, "electronic_dielectric_constant": 9.773, "hse06_gap_between_levels_at_gamma_ev": 0.867, "failures": [], "structure_from_the_learned_potential": {"cubic_cell_side_angstrom": 14.461, "positions_angstrom": {"As": [[3.613, 1.094, 5.807], [10.908, 11.07, 11.925], [7.281, 1.389, 5.867], [3.289, 10.782, 3.121], [4.335, 12.703, 0.169], [5.931, 13.313, 8.19], [4.98, 2.951, 8.725], [2.067, 9.288, 14.254], [9.208, 10.328, 8.023], [7.243, 4.592, 3.255], [6.002, 13.553, 3.292], [10.244, 3.828, 6.13], [9.079, 1.319, 11.106], [10.344, 7.468, 6.106], [11.596, 3.271, 0.459], [9.755, 7.919, 8.49], [9.83, 13.43, 7.797], [1.652, 9.162, 3.939], [2.126, 0.165, 7.536], [11.108, 14.155, 5.765], [11.947, 1.999, 6.267], [5.878, 10.5, 5.405], [0.764, 3.058, 0.751], [5.231, 9.52, 2.373]], "Si": [[9.351, 3.539, 3.907], [10.395, 9.909, 6.001], [7.75, 13.652, 6.67], [1.844, 3.717, 13.182], [1.03, 4.89, 2.286], [1.88, 5.565, 10.19], [8.613, 2.583, 7.398], [13.965, 1.889, 4.86], [1.572, 13.164, 4.152], [3.945, 13.448, 4.696], [11.947, 8.089, 9.394], [5.046, 11.119, 13.067], [9.918, 1.614, 0.826], [4.606, 12.18, 6.545], [7.261, 9.389, 6.961], [2.513, 11.338, 0.933], [5.43, 1.045, 7.308], [0.877, 14.338, 2.253], [7.954, 7.359, 5.935], [11.949, 1.725, 8.675], [6.522, 5.724, 6.97], [10.134, 8.865, 12.547], [9.793, 4.08, 13.543], [9.738, 1.108, 8.817], [7.357, 10.975, 12.825], [4.772, 6.892, 8.094], [9.779, 3.612, 11.211], [13.123, 13.35, 6.731], [1.569, 8.055, 1.815], [1.165, 7.191, 8.684], [7.343, 12.243, 4.826], [0.562, 12.592, 0.743], [7.134, 4.026, 8.477], [5.857, 11.759, 1.72], [0.223, 11.108, 3.941], [0.525, 14.432, 5.815]], "Te": [[5.632, 9.12, 8.84], [2.335, 13.786, 11.692], [12.822, 10.382, 10.073], [11.478, 0.99, 12.183], [4.337, 6.069, 10.444], [1.236, 9.223, 10.022], [2.67, 1.538, 1.648], [8.66, 12.259, 11.132], [9.472, 11.096, 3.938], [0.743, 4.086, 4.719], [13.288, 14.083, 9.187], [7.689, 8.631, 11.972], [10.339, 8.117, 0.513], [4.384, 3.486, 13.068], [11.228, 4.661, 2.674], [3.236, 6.147, 2.212], [13.89, 6.741, 1.619], [10.689, 13.896, 14.296], [4.659, 8.774, 14.233], [7.884, 5.142, 10.601], [13.224, 11.177, 1.841], [13.035, 0.806, 2.797], [1.322, 3.251, 9.289], [0.97, 5.966, 12.504], [12.009, 3.921, 9.935], [8.563, 6.062, 0.007], [0.641, 2.051, 11.687], [3.849, 11.505, 10.958], [4.991, 1.67, 11.059], [9.211, 1.125, 3.173], [7.743, 7.145, 3.435], [13.129, 10.797, 6.163], [13.341, 6.827, 7.689], [2.695, 6.833, 6.687], [14.402, 12.778, 12.763], [2.33, 11.924, 7.611], [11.674, 7.037, 11.681], [7.854, 2.553, 14.177], [5.417, 4.391, 5.142], [8.157, 11.532, 0.7]]}}, "structure_relaxed_by_dft": {"cubic_cell_side_angstrom": 14.562, "positions_angstrom": {"As": [[3.717, 1.17, 5.859], [11.023, 11.11, 12.006], [7.373, 1.353, 5.936], [3.371, 10.93, 3.143], [4.474, 12.841, 0.22], [6.021, 13.406, 8.251], [5.018, 2.932, 8.797], [2.186, 9.385, 14.39], [8.93, 10.39, 8.019], [7.312, 4.589, 3.26], [6.157, 13.649, 3.383], [10.334, 3.858, 6.129], [9.147, 1.358, 11.119], [10.06, 7.352, 6.452], [11.629, 3.31, 0.385], [9.615, 8.106, 8.783], [9.968, 13.523, 7.866], [1.809, 9.303, 4.015], [2.172, 0.25, 7.558], [11.234, 14.227, 5.815], [12.026, 2.01, 6.236], [5.845, 10.599, 5.475], [0.779, 3.098, 0.715], [5.373, 9.689, 2.494]], "Si": [[9.418, 3.537, 3.912], [10.393, 9.801, 6.227], [7.862, 13.71, 6.751], [1.854, 3.756, 13.237], [1.023, 4.952, 2.238], [1.699, 5.599, 10.25], [8.696, 2.607, 7.415], [14.088, 1.9, 4.845], [1.734, 13.325, 4.18], [4.063, 13.629, 4.753], [11.922, 8.267, 9.419], [5.168, 11.265, 13.198], [10.03, 1.573, 0.822], [4.648, 12.318, 6.613], [7.051, 9.334, 7.053], [2.645, 11.452, 0.93], [5.516, 1.042, 7.371], [1.004, 14.458, 2.271], [7.755, 7.297, 6.087], [12.077, 1.789, 8.646], [6.352, 5.643, 7.017], [10.196, 8.898, 12.558], [9.778, 4.061, 13.594], [9.871, 1.137, 8.831], [7.488, 11.156, 12.921], [4.582, 6.743, 8.165], [9.823, 3.655, 11.238], [13.322, 13.494, 6.691], [1.643, 8.189, 1.89], [0.976, 7.221, 8.726], [7.437, 12.261, 4.926], [0.684, 12.694, 0.774], [7.16, 4.015, 8.503], [6.01, 11.901, 1.775], [0.411, 11.28, 4.079], [0.613, 0.037, 5.801]], "Te": [[5.316, 9.035, 8.844], [2.382, 13.86, 11.824], [12.906, 10.482, 10.179], [11.557, 1.047, 12.242], [4.164, 6.018, 10.544], [1.295, 9.351, 9.84], [2.723, 1.615, 1.605], [8.8, 12.44, 11.238], [9.491, 11.047, 4.092], [0.773, 4.081, 4.67], [13.502, 14.297, 9.149], [7.714, 8.799, 12.036], [10.307, 8.109, 0.437], [4.398, 3.457, 13.122], [11.314, 4.646, 2.649], [3.231, 6.203, 2.244], [14.032, 6.892, 1.67], [10.914, 13.998, 14.368], [4.79, 8.912, 14.398], [7.923, 5.182, 10.592], [13.514, 11.254, 1.945], [13.236, 0.795, 2.749], [1.24, 3.268, 9.336], [0.859, 5.974, 12.6], [12.041, 3.978, 9.954], [8.542, 6.052, 14.53], [0.662, 2.062, 11.768], [3.881, 11.58, 11.112], [5.036, 1.647, 11.123], [9.384, 1.106, 3.195], [7.858, 7.127, 3.56], [13.408, 11.022, 6.109], [13.25, 6.96, 7.694], [2.506, 6.559, 6.773], [0.003, 12.842, 12.921], [2.414, 12.09, 7.721], [11.719, 7.073, 11.68], [7.949, 2.377, 14.208], [5.421, 4.307, 5.087], [8.288, 11.672, 0.715]]}}, "run_times": ["melt and quench on a learned NEP in LAMMPS, and an anneal on PET-MAD-S 1.6, 6 runs (100 atoms): 1,244 to 1,282 s each on 4 vCPUs (AMD EPYC).", "r²SCAN+rVV10 relaxation in VASP, 6 runs (100 atoms): 440 to 1,298 s each on 16 vCPUs (AMD EPYC, Intel Xeon).", "r²SCAN response to a field in VASP, 4 runs (100 atoms): 1,443 to 2,511 s each on 16 vCPUs (AMD EPYC, Intel Xeon).", "r²SCAN+rVV10 force constants in VASP, 4 runs (100 atoms): 415 to 623 s each on 16 vCPUs (AMD EPYC).", "r²SCAN+rVV10 elastic constants in VASP, 6 runs (100 atoms): 629 to 1,139 s each on 16 vCPUs (AMD EPYC, Intel Xeon).", "HSE06 levels in VASP, 4 runs (100 atoms): 134 to 195 s each on 16 vCPUs (AMD EPYC).", "r²SCAN optical spectrum in VASP, 4 runs (100 atoms): 421 to 672 s each on 16 vCPUs (AMD EPYC, Intel Xeon)."]}